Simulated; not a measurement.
{"material": "amorphous Si₅₂Al₂₈P₂₀ oxide", "nominal_atomic_percent": {"Al": 9.46, "O": 66.22, "P": 6.76, "Si": 17.57}, "how_its_cells_were_made": "The learned potential PET-MAD-S 1.6 cooled 6 melts of about 99 atoms (starting temperature 3800 to 4500 K) at 83 to 99 K/ps, with its pressure corrected to DFT's, to 45% of their starting temperature, and then to 300 K in a few ps. VASP, in r²SCAN+rVV10 without spin, then relaxed each glass's atoms and volume at 0 K. Springs kept the hot anions from pairing. So fast a quench leaves more disorder than a real glass has, and the composition may really crystallise or unmix.", "cell": "Number 6 of 6. One cell's values scatter about the glass's.", "atoms_in_the_cell": {"Al": 9, "O": 65, "P": 7, "Si": 17}, "structure": {"method": "A learned potential's quench, last relaxed in r²SCAN+rVV10 by our DFT code.", "cubic_cell_side_angstrom": 10.952, "positions_angstrom": {"Al": [[8.95, 9.59, 5.89], [4.55, 4.12, 9.6], [1.94, 3.1, 6.68], [7.97, 5.61, 6.41], [4.53, 0.5, 0.25], [1.75, 8.67, 10.49], [8.98, 10.89, 0.18], [5.14, 8.45, 2.48], [4.27, 7.96, 5.49]], "O": [[1.36, 1.55, 6.09], [7.2, 3.47, 1.67], [5.19, 2.89, 8.52], [5.12, 7.52, 0.92], [5.76, 7.84, 9.43], [0.22, 3.78, 3.94], [4.02, 0.89, 6.98], [9.22, 7.36, 10.68], [1.19, 8.7, 3.93], [1.61, 10.78, 2.63], [3.55, 9.05, 2.7], [0.71, 7.63, 6.37], [3.59, 3.31, 6.18], [7.77, 10.25, 7.11], [1.8, 2.21, 2.59], [7.48, 5.72, 0.64], [9.96, 2.2, 6.75], [5.39, 2.91, 4.19], [6.51, 9.44, 2.47], [3.91, 1.08, 9.72], [8.89, 9.91, 1.56], [7.97, 4.01, 7.01], [1.41, 8.55, 1.23], [7.1, 1.39, 2.94], [9.03, 7.95, 6.54], [10.34, 10.58, 6.18], [0.38, 8.5, 9.42], [8.45, 1.54, 0.81], [10.63, 0.07, 10.69], [5.95, 0.23, 8.49], [1.46, 4.75, 1.8], [8.5, 9.46, 4.23], [5.41, 4.43, 0.23], [7.02, 6.41, 7.74], [10.2, 6.42, 8.37], [5.39, 7.51, 4.04], [0.58, 6.24, 4.17], [3.72, 0.85, 1.78], [0.71, 6.38, 10.68], [1.57, 3.12, 8.33], [3.86, 9.62, 5.55], [1.45, 1.72, 10.47], [2.91, 7.03, 5.1], [7.44, 5.9, 4.78], [5.92, 5.38, 2.56], [5.66, 0.43, 4.96], [7.68, 1.99, 5.41], [9.92, 5.48, 1.44], [4.81, 5.65, 8.73], [0.46, 0.57, 8.4], [5.98, 1.47, 0.66], [7.9, 1.62, 8.09], [2.99, 3.94, 10.32], [3.23, 0.93, 4.25], [2.0, 10.36, 10.08], [4.98, 5.24, 5.07], [3.35, 7.98, 10.11], [1.19, 4.58, 6.19], [8.36, 7.52, 2.34], [4.98, 9.77, 10.89], [3.02, 4.11, 3.75], [0.29, 3.9, 10.58], [9.82, 5.63, 5.96], [8.08, 10.6, 9.62], [4.94, 7.55, 7.07]], "P": [[0.89, 0.42, 9.87], [6.44, 4.78, 1.24], [7.16, 1.89, 1.48], [5.63, 6.8, 8.18], [2.64, 0.94, 2.83], [7.47, 0.14, 8.32], [4.75, 8.29, 10.59]], "Si": [[0.06, 0.94, 6.79], [0.16, 4.96, 5.07], [10.28, 7.02, 6.87], [4.19, 3.85, 4.85], [6.44, 1.71, 4.43], [1.96, 9.15, 2.59], [8.39, 2.51, 6.79], [0.37, 5.11, 0.68], [8.08, 9.15, 2.71], [1.41, 7.44, 4.9], [4.14, 0.21, 5.51], [1.62, 3.24, 9.88], [8.81, 6.61, 1.11], [1.61, 3.77, 3.06], [6.02, 5.99, 4.12], [10.56, 7.18, 9.76], [4.72, 1.36, 8.38]]}}, "density": {"method": "The volume that VASP's r²SCAN+rVV10 gave after the learned potential's quench.", "known_error": "It was 4% from the measured density (root mean square) in 45 oxide glasses and dense films.", "g_per_cm3": 2.5}, "thermal_conductivity": {"method": "Calculated by the harmonic theory of Allen and Feldman, in r²SCAN+rVV10 without spin, by our plane-wave PAW DFT code. That relaxed the cell's atoms again at its volume, to 0.003 eV/Å, and found its force constants by perturbation theory, at 500 eV and Γ. They were interpolated to 4×4×4 wavevectors, with the long-ranged forces of the Born charges. A mode's diffusivity sums its couplings to the others by the heat flux, and we gave that sum's delta function a Gaussian's standard deviation of 1.5 meV, which is four spacings of the lower half of the modes. The modes have Bose–Einstein statistics, and the structure is frozen at every temperature. Anharmonicity, the long free paths of sound waves, any electrons' heat and a film's interfaces are left out.", "known_error": "It usually reads low, and it failed its check on films. For about 55 bulk oxide glasses at room temperature, it gave a median 0.8 of the measured value, and 0.65 to 1.1 for eight in ten. About a quarter of those were measured as diffusivities, which we multiplied by our own heat capacities. For 19 oxide and nitride films the median was 0.8 too, but that range was 0.5 to 1.6, and it predicted the changes between one laboratory's films no better than assuming none. In–Zn and In–Ga–Zn oxides read 0.45 to 0.75, and no oxide of Hf or Zr could be checked. Other temperatures are nearly unchecked, and the cold values can be much lower still, as Si₃N₄'s was at 100 K.", "cautions": ["Some of these results are doubtful; see the notes after them."], "at_300_k_w_per_m_k": 1.04, "along_x_y_and_z_at_300_k_w_per_m_k": [0.909, 1.05, 1.16], "by_temperature_w_per_m_k": {"100 K": 0.538, "150 K": 0.737, "200 K": 0.873, "250 K": 0.97, "300 K": 1.04, "400 K": 1.14, "500 K": 1.21, "600 K": 1.25}, "notes_on_the_results": {"cautions": ["In this cell, some interpolated modes away from Γ are imaginary, and are left out."]}}, "dielectric_response": {"method": "Perturbation theory in r²SCAN+rVV10 by our DFT code, on a shifted 2×2×2 mesh, with the ions' part from the harmonic modes at Γ. One soft mode can dominate that part in a cell.", "known_error": "These weren't themselves checked against measurements. In 356 oxide cells both constants were a median 2% above those of a method in VASP, whose static constant erred by about 25% against measured oxides. That one was 1.6 to 1.8 times too high for five of nine films with much La or Zr, and only 0.4 to 0.6 of the four highest measured constants, those of Nb₂O₅, SrTa₂O₆, LaLuO₃ and a bismuth borate.", "electronic_dielectric_constant": 2.32, "static_dielectric_constant": 4.87, "mean_born_charges_e": {"Al": 2.86, "O": -1.63, "P": 3.68, "Si": 3.2}}, "run_times": ["r²SCAN+rVV10 relaxation, perturbation theory with a field and Allen–Feldman sums in our DFT code (98 atoms): 397 s on 16 vCPUs (AMD EPYC)."]}